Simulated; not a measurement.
{"series": "MoO2(acac)2* → MoO(acac)2* + O* (acac is acetylacetonate, C5H7O2), on the clean faces of conductors", "what_changes": "the face", "about": "These values are gathered from the members' own records, and the series may have further members that aren't given here. A pair of members is compared in the methods that have both. The methods disagree on it if two put it in opposite orders, each by more than any stated margin, and it's otherwise too close to tell if one is within that margin. Signs are counted likewise. A percentage is null where the mean size is within the margin. Agreement between methods doesn't show that they're right.", "quantities": [{"quantity": "the reaction's energy, in eV", "methods_and_checks": ["Plane-wave PAW DFT. rev-vdW-DF2 made the structures and vibrations, from starts that learned potentials proposed, and r²SCAN+rVV10, optB88-vdW and RPBE are single points on those structures. optB88-vdW is close kin to rev-vdW-DF2, so their agreement shows little, and RPBE has no dispersion, so it binds large fragments too weakly. A star marks what is adsorbed. Each fragment is alone in its cell on a clean face, where a film that grows is crowded and rough. Energies are electronic, with no zero-point energy unless they say so. Against 9 binding energies of H, O and small molecules on Ru, Rh and Ir, derived from measurements, the mean absolute error was 0.33 eV (29% of the mean size) in rev-vdW-DF2, 0.49 (43%) in r²SCAN+rVV10, 0.33 (29%) in optB88-vdW and 0.29 (25%) in RPBE. In rev-vdW-DF2, all of them were too strong. RPBE's error is mostly that of NH₃ and two alkanes, which it binds too weakly or not at all. In rev-vdW-DF2, 7 differences between them of over 0.2 eV (0.61 on average) were 25% off, and 100% had the right sign. So rev-vdW-DF2 missed our pass mark (0.2 eV and 25%, with differences under 50% off and 85% right in sign). Trends between faces are barely tested. No measured case had a halogen, a precursor or a large ligand, or was on Mo or a compound. In all 26 whole reactions that were checked against tabulated enthalpies (of metal halides, carbonyls and RuO₄), all four methods put the way from the gaseous precursor to the film too far uphill, by a mean 1.6 to 1.9 eV a molecule (47% to 57% of the mean size). Their spread doesn't show this error, and how it's shared among the steps is unknown."], "members": [{"member": "Mo(110)", "r²SCAN+rVV10": -1.76, "optB88-vdW": -1.47, "RPBE": -0.64}, {"member": "Mo(111)", "rev-vdW-DF2": -0.91, "r²SCAN+rVV10": -0.94, "optB88-vdW": -0.79, "RPBE": -0.48}, {"member": "Mo(321)", "rev-vdW-DF2": -1.41, "r²SCAN+rVV10": -1.65, "optB88-vdW": -1.26, "RPBE": -0.81}]}, {"quantity": "the barrier, as the rise from the reactants to the highest of them, the top and the products, in eV", "methods_and_checks": ["Plane-wave PAW DFT. rev-vdW-DF2 made the structures and vibrations, from starts that learned potentials proposed, and r²SCAN+rVV10, optB88-vdW and RPBE are single points on those structures. optB88-vdW is close kin to rev-vdW-DF2, so their agreement shows little, and RPBE has no dispersion, so it binds large fragments too weakly. A star marks what is adsorbed. Each fragment is alone in its cell on a clean face, where a film that grows is crowded and rough. Energies are electronic, with no zero-point energy unless they say so. Against 15 barriers of small molecules on Ru, Rh, Ir and NiAl, derived from measurements (three are those of functionals that match molecular beams, one of them RPBE), the mean absolute error was 0.41 eV (46% of the mean size) in rev-vdW-DF2, 0.50 (55%) in r²SCAN+rVV10, 0.35 (39%) in optB88-vdW and 0.16 (18%) in RPBE. On average rev-vdW-DF2 put the 7 from the gas 0.56 eV (77%) too low, the 5 splittings on the surface 0.29 eV (31%) too low and the 3 recombinations 0.28 eV (22%) too high. In rev-vdW-DF2, 29 differences between them of over 0.2 eV (0.87 on average) were 58% off, and 86% had the right sign. So rev-vdW-DF2 missed our pass mark (0.2 eV and 25%, with differences under 50% off and 85% right in sign). RPBE met it. Trends between faces are barely tested. No measured case had a halogen, a precursor or a large ligand, or was on Mo or a silicide. In all 26 whole reactions that were checked against tabulated enthalpies (of metal halides, carbonyls and RuO₄), all four methods put the way from the gaseous precursor to the film too far uphill, by a mean 1.6 to 1.9 eV a molecule (47% to 57% of the mean size). Their spread doesn't show this error, and how it's shared among the steps is unknown."], "members": [{"member": "Mo(110)", "r²SCAN+rVV10": 0.24, "optB88-vdW": 0.2, "RPBE": 0.46}, {"member": "Mo(111)", "note": "On the lowest proposed path DFT couldn't converge this step's saddle, so the barrier is only an estimate, which may be too high or too low.", "rev-vdW-DF2": 0.5, "r²SCAN+rVV10": 0.49, "optB88-vdW": 0.5, "RPBE": 0.51}, {"member": "Mo(321)", "rev-vdW-DF2": 0.14, "r²SCAN+rVV10": 0.14, "optB88-vdW": 0.15, "RPBE": 0.15}]}]}